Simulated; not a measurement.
{"formula": "RbZn4(BO3)3", "space_group": "P2/c", "property": "relaxed structure and formation energy", "method": {"name": "r²SCAN", "program": "dft", "known_error": "On oxides and halides in our tests, it missed measured formation enthalpies by 0.07 eV per atom and volumes by 1% on average. Its competing phases and elements may have used any of our builds. Put on one zero, their energies agreed within 0.13 meV per atom in nine of ten, but about one magnetic run in fifty ended in another state."}, "notes": ["A learned potential took the relaxation's first steps, and DFT finished it. No distortion of lower symmetry was looked for, except any that an order of spins or orbitals brings, so the crystal may be unstable against one.", "The hull is built from a list of measured and predicted phases of these elements, in the same method. Most of those were relaxed by a learned potential and then loosely by DFT, which in a few left the potential's cell as it was.", "A label such as Zn1 counts that element's sites, in the structure's order.", "The formation energy is relative to bcc Rb, hcp Zn, α-rhombohedral B and O₂ molecules.", "Our list of phases has no other structure of this formula, so none was compared.", "The gap in r²SCAN is typically 20 to 30% too narrow, by our tests."], "structure": {"cell": {"a": 6.854, "b": 5, "c": 12.696, "beta": 92.46}, "sites": [["Rb", "2e", 0, 0.2289, 0.25], ["Zn", "4g", 0.209, 0.3348, 0.5609], ["Zn", "4g", 0.487, 0.1494, 0.1246], ["B", "2f", 0.5, 0.6538, 0.25], ["B", "4g", 0.1897, 0.1531, 0.9535], ["O", "2f", 0.5, 0.3773, 0.25], ["O", "4g", 0.0436, 0.2525, 0.8914], ["O", "4g", 0.2628, 0.1057, 0.4381], ["O", "4g", 0.2737, 0.2956, 0.0378], ["O", "4g", 0.4065, 0.2087, 0.669]], "relaxed_in": "r²SCAN", "before_relaxation": {"source": "a measured one from the Crystallography Open Database", "space_group": "P2/c", "cell": {"a": 6.849, "b": 5, "c": 12.718, "beta": 92.53}, "sites": [["Rb", "2e", 0, 0.2253, 0.25], ["Zn", "4g", 0.2089, 0.3334, 0.561], ["Zn", "4g", 0.4879, 0.1513, 0.1251], ["B", "2f", 0.5, 0.656, 0.25], ["B", "4g", 0.192, 0.154, 0.9539], ["O", "2f", 0.5, 0.378, 0.25], ["O", "4g", 0.0466, 0.258, 0.892], ["O", "4g", 0.2627, 0.1027, 0.4387], ["O", "4g", 0.2758, 0.2977, 0.0383], ["O", "4g", 0.406, 0.2055, 0.6694]]}}, "values": {"formation_energy_eV_per_atom": -2.136, "energy_above_hull_meV_per_atom": 4, "cohesive_energy_eV_per_atom": 5.12, "band_gap_eV": 3.44, "gap_is_direct": false, "least_direct_gap_eV": 3.45, "density_g_per_cm3": 4.0, "volume_Å3_per_atom": 12.78, "magnetic_order": "none", "dimensions_of_bonding": 3, "is_polar": false, "nearest_neighbours_Å": {"B–O": 1.34, "Zn–O": 1.9, "Rb–O": 2.99}, "neighbours": {"Rb": "12 O at 2.99 to 3.72 Å and 2 Zn at 3.59 Å [2 more O at 4.12 Å]", "Zn1 and Zn2": "4 O at 1.90 to 1.99 Å [ZnO₄ tetrahedron, angles 102 to 118°]", "B1 and B2": "3 O at 1.34 to 1.40 Å", "O1": "1 B at 1.38 Å, 2 Zn at 1.96 Å and 2 Rb at 3.51 Å", "O2": "1 B at 1.34 Å, 1 Zn at 1.90 Å (B–O–Zn 124°) and 2 Rb at 3.01 and 3.16 Å", "O3": "1 B at 1.40 Å, 2 Zn at 1.93 and 1.98 Å and 1 Rb at 2.99 Å", "O4 and O5": "1 B at 1.37 to 1.39 Å, 2 Zn at 1.93 to 1.99 Å and 1 Rb at 3.36 to 3.72 Å"}, "shortest_distances_of_other_pairs_Å": {"Zn–Zn": 3.16, "Rb–B": 3.42}, "lowest_mixture_of_other_formulas": [{"formula": "ZnO", "space_group": "P6_3mc", "share_of_atoms": 0.392, "formation_energy_eV_per_atom": -1.636, "structure_is_from": "the Materials Project"}, {"formula": "Rb2B4O7", "space_group": "P-1", "share_of_atoms": 0.382, "formation_energy_eV_per_atom": -2.558, "structure_is_from": "the Materials Project"}, {"formula": "Zn4B6O13", "space_group": "I-43m", "share_of_atoms": 0.226, "formation_energy_eV_per_atom": -2.308, "structure_is_from": "the Materials Project"}], "energy_above_that_mixture_meV_per_atom": 4}, "measured": ["Measured at an unlisted temperature: a = 6.849 Å, b = 5.000 Å, c = 12.718 Å and β = 92.53° (Smith et al., Inorganic Chemistry, 1992; COD 4331436). The relaxed volume is 0.1% smaller. In the measured cell, the relaxed fractional coordinates put every atom within 0.04 Å of its measured place.", "Measured: volume 12.80 Å³/atom (diffraction)."], "notes_on_the_results": {"notes": ["Through its 4 O, Zn1 shares corners with 3 Zn (Zn–O–Zn 106 to 117°) and 4 B. Through its 4 O, Zn2 shares corners with 4 Zn (Zn–O–Zn 106 to 117°) and 4 B. Through its 3 O, B1 shares corners with 6 Zn. Through its 3 O, B2 shares corners with 5 Zn. That count leaves out Rb.", "The relaxed crystal is itself among the listed phases, one from the Materials Project, and the Materials Project or the COD lists a sample in its space group.", "No moments survive from a start with parallel spins.", "The band gap is indirect, from the zone-boundary point k = (0.5, 0.5, −0.5) to Γ. The least direct gap lies at Γ. Here k is in the reciprocal axes of the conventional cell."]}, "run_times": {"relaxation_and_ground_state": ["The learned potential PET-MAD, first guess at the structure, which DFT may not use (34 atoms): 20 s on 4 vCPUs (AMD EPYC).", "r²SCAN single point, 2 runs (34 atoms): 11 s (24 k-points, spin-polarised) and 17 s (96 k-points) on 16 vCPUs (AMD EPYC).", "r²SCAN relaxation (34 atoms, 24 k-points, 5 steps): 11 s on 16 vCPUs (AMD EPYC).", "r²SCAN single point with band energies, 2 runs (34 atoms, 24 k-points): 14 s (bands at 77 k-points) and 14 s (bands at 11 k-points) on 16 vCPUs (AMD EPYC).", "Together these used 19 vCPU-minutes."]}}